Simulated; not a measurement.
{"formula": "Sr2CoPtO6", "space_group": "P-1", "property": "electric field gradients and quadrupole couplings", "method": {"name": "r²SCAN+U (U = 2.3 eV on Co)", "program": "dft", "known_error": "In our tests on 74 crystals, none a known magnet or with a U, 83 quadrupole couplings lay typically 10% from the measured ones, but small ones can be far off, and in four salts with nearly degenerate d orbitals Fe's Mössbauer splittings were mostly 1.6 to 3 times too large."}, "notes": ["The gradients are for atoms at rest. Vzz is the tensor's principal value of largest size. A coupling is the size of eQVzz/h, for the isotope's tabulated quadrupole moment Q (Stone, IAEA, INDC(NDS)-0833, 2021). A site's number counts its element's sites in the structure's order.", "Spin–orbit coupling is left out, which can move the gradients at and beside Pt. In our tests it moved some heavy elements' by next to nothing, and Bi's in Bi₂Se₃ by over half.", "The gradients are those of the magnetic state, whose order, uneven filling of the orbitals or slight distortion can give a site a gradient or an asymmetry that the structure's symmetry forbids. Where it makes a site's atoms differ, the largest is given. An NQR line leaves out the hyperfine field of that order, which would split it.", "The remaining notes are on the crystal's structure and ground state.", "The magnetic orders were compared without spin–orbit coupling, which is strong on Pt, and can change which is lowest.", "r²SCAN+U can choose the wrong magnetic order, or give one to a crystal that really has none."], "caution": "Some of these results are doubtful; see the notes after them.", "values": {"sites": {"Sr": {"Vzz_1e21_V_per_m2": -3.04, "asymmetry": 0.6, "isotope": "87Sr", "quadrupole_coupling_size_MHz": 22.4, "highest_NQR_line_MHz": 3.63}, "Co": {"Vzz_1e21_V_per_m2": 14.6, "asymmetry": 0.08, "Vzz_axis": "towards a neighbouring O", "isotope": "59Co", "quadrupole_coupling_size_MHz": 149, "highest_NQR_line_MHz": 31.8}, "Pt": {"Vzz_1e21_V_per_m2": null}, "O1": {"Vzz_1e21_V_per_m2": 12.9, "asymmetry": 0.19, "isotope": "17O", "quadrupole_coupling_size_MHz": 7.96, "highest_NQR_line_MHz": 2.37}, "O2": {"Vzz_1e21_V_per_m2": 12.4, "asymmetry": 0.01, "isotope": "17O", "quadrupole_coupling_size_MHz": 7.67, "highest_NQR_line_MHz": 2.3}, "O3": {"Vzz_1e21_V_per_m2": 13.1, "asymmetry": 0.08, "isotope": "17O", "quadrupole_coupling_size_MHz": 8.09, "highest_NQR_line_MHz": 2.42}}}, "structure": {"cell": {"a": 5.492, "b": 5.508, "c": 5.524, "alpha": 118.78, "beta": 91.59, "gamma": 118.53}, "sites": [["Sr", "2i", 0.2531, 0.505, 0.7538], ["Co", "1a", 0, 0, 0], ["Pt", "1f", 0.5, 0, 0.5], ["O", "2i", 0.1953, 0.9456, 0.6894], ["O", "2i", 0.2781, 0.0023, 0.2145], ["O", "2i", 0.2811, 0.5083, 0.2243]], "relaxed_in": "r²SCAN+U (U = 2.3 eV on Co)", "starting_structure": "a calculated one from the Alexandria database"}, "ground_state": {"method": "r²SCAN+U", "program": "dft", "energy_above_hull_meV_per_atom": 28, "magnetic_order": "ferromagnetic", "kind_of_order_is_decided_in_this_method": false}, "notes_on_the_results": {"notes": ["In 10²¹ V/m², Vzz comes out as +6.31 (asymmetry 0.18) at Pt. That isn't given as a value, since it's what is left of large parts that cancel, on which our codes have disagreed.", "By Löwdin's projections, Co's d orbitals hold 6.91 electrons, and dxy + dx²−y² − (dxz + dyz)/2 − dz² is +0.63, with z along the axis of Vzz. These counts move charge from anions to cations, so they compare only between sites with like neighbours, and to about 0.03 electron. A positive imbalance makes Vzz more positive, but uneven p orbitals, which aren't counted, often outweigh it.", "At Sr, O1, O2 and O3, a coarser mesh of k-points may change the gradient by up to a quarter, or by 0.04 × 10²¹ V/m² where it is small.", "The remaining notes are on the crystal's structure and ground state.", "The magnetic order is undecided, since the lowest states are too close to rank with confidence.", "The electrons with a U may settle in several states, and this is the lowest that a search found in this cell.", "The crystal comes out as a metal with its U, which suits insulators: a U favours moments, and an order of charges or orbitals that would open a gap can be missed."]}, "run_times": {"this_property": ["r²SCAN+U single point with electric field gradients, 2 runs (10 atoms, spin-polarised): 2.0 min (12×12×12 k-mesh) and 3.3 min (15×15×15 k-mesh) on 16 vCPUs (AMD EPYC).", "r²SCAN+U single point (10 atoms, 810 k-points, spin-polarised): 78 s on 16 vCPUs (AMD EPYC).", "Together these used 1.8 vCPU-hours."]}}